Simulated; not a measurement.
{"formula": "KOs2O6", "space_group": "Fd-3m", "property": "sound speeds, the Debye temperature, and rough estimates of the thermal conductivity", "method": {"name": "Christoffel's equation for sound, starting from the crystal as relaxed in vdW-DF-cx", "program": "VASP 6.6.1", "run_in": "vdW-DF-cx", "by_quantity": ["Debye temperature, longitudinal speed of sound, transverse speed of sound: vdW-DF-cx, from the elastic constants"], "in_general": "The elastic constants, from strained cells in the ground state's own method, give the speeds and the Debye temperature. Cahill's model gives the conductivity of a glass, and Slack's formula a rough one for the crystal, with no scattering calculated and the anharmonicity guessed from Poisson's ratio. In our test on 51 measured crystals, with r²SCAN's elastic constants, Slack's was typically off by a factor of 2.6, either way. The ground state's own program gives the stresses. Our own scripts fit the elastic constants to them, and apply the published formulas."}, "structure": {"origin_choice": 2, "cell": {"a": 10.119}, "sites": [["K", "8a", 0.125, 0.125, 0.125], ["Os", "16d", 0.5, 0.5, 0.5], ["O", "48f", 0.434, 0.125, 0.125]], "relaxed_in": "vdW-DF-cx", "starting_structure": "a measured one from the Crystallography Open Database"}, "values": {"longitudinal_sound_speed_of_a_polycrystal_in_km/s": 6.1, "shear_sound_speed_of_a_polycrystal_in_km/s": 3.55, "Debye_mean_of_the_sound_speeds_in_km/s": 3.93, "highest_sound_speed_in_any_direction_in_km/s": 6.3, "lowest_sound_speed_in_any_direction_in_km/s": 3.2, "acoustic_impedance_of_a_polycrystal_in_MRayl": 40.3, "Debye_temperature_from_the_elastic_constants_in_K": 481, "least_lattice_thermal_conductivity_at_300_K_by_Cahill's_model_in_W/(m_K)": 1.06, "lattice_thermal_conductivity_at_300_K_by_Slack's_formula_in_W/(m_K)": null}, "notes_on_the_results": {"notes": ["Sound, from the elastic constants by VASP's vdW-DF-cx: in a polycrystal 6.10 km/s lengthwise and 3.55 in shear, from a bulk modulus of 135 GPa, a shear modulus of 83.2 GPa and a density of 6.61 g/cm³. Its acoustic impedance is 40.3 MRayl.", "The three waves' speeds in km/s are 5.84, 3.80 and 3.80 along a. Over all directions they range from 3.20 to 6.30.", "Debye temperature: 481 K, from a mean speed of 3.93 km/s, which is over the single crystal's directions and weights the slowest waves most.", "Cahill's model gives 1.06 W/(m K) at 300 K for the conductivity that its lattice would have as a glass, which is roughly the least that it could have.", "In vdW-DF-cx it is a metal, whose electrons carry and scatter heat, so Slack's estimate is left out."]}, "run_times": {"this_calculation": ["The learned potential PET-OMat, finite-difference Hessian to precondition DFT's relaxation, 2 runs (18 atoms): 12 s each on 4 vCPUs (AMD EPYC).", "VASP, vdW-DF-cx relaxation in a fixed cell for the elastic constants, 2 runs (18 atoms, 8×8×8 k-mesh): 22 min (5 steps) and 24 min (4 steps) on 32 vCPUs.", "Together these used 25 vCPU-hours."]}}